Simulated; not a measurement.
{"formula": "Ca3NiPd8", "space_group": "R-3m", "property": "orbital make-up of the electronic states", "method": {"name": "r²SCAN, with Löwdin's projections of the states", "program": "our DFT code", "known_error": "In our tests on 61 crystals, our DFT code and VASP agreed within 0.05 eV on a centre and 1 point on a share nine times in ten, but another choice of orbitals often changes a share by 10 to 60% of itself, and typically moves a centre by 0.1 eV, or by 0.3 for an early metal's d and 0.7 for a metal's p."}, "notes": ["Our DFT code projects the states on free atoms' orbitals, made orthogonal by Löwdin's method, and our own script averages over energy, so counts and shares are approximate.", "A shell's centre is the mean energy of the middle 80% of its filled states, over all its element's atoms, and its marks are the means around their 10% and 90% points. Its count includes its share of the bonds, so a formally empty shell has one too.", "Energies are from the Fermi level, and states are counted down to −12 eV. A shell may have gaps between its marks, so its centre is a mean and needn't be a level. Weight in a distant band can pull a mark far out, and the centre too.", "Densities of states are of both spins, and are converged to about 5%, except beside narrow peaks and in dips. Those at the Fermi level are averaged over about 0.1 eV, so beside a steep edge they take in its tail.", "The rest of the states lies in shells that aren't named, such as most elements' outer s, or in no orbital, as between the atoms. Most metals' empty p shells aren't projected on, so their neighbours' counts and shares take in part of that weight.", "The empty d shell of Ca is projected on for the shares, and not for the counts.", "The d shell of Ca is wide enough to take in part of the neighbours' states, so its weight at the Fermi level can be too high.", "The remaining notes are on the crystal's structure and ground state.", "r²SCAN can give a metal moments that are too large, or that the real one lacks, and can choose the wrong order."], "structure": {"cell": {"a": 5.359, "c": 25.844}, "sites": [["Ca", "3a", 0, 0, 0], ["Ca", "6c", 0, 0, 0.1405], ["Ni", "3b", 0, 0, 0.5], ["Pd", "6c", 0, 0, 0.3327], ["Pd", "18h", 0.1665, 0.8335, 0.2457]], "relaxed_in": "r²SCAN", "starting_structure": "a calculated one from the Open Quantum Materials Database"}, "values": {"filled_shells": {"Ni 3d": {"electrons_per_atom": 8.8, "centre_eV": -1.87, "lower_mark_eV": -3.7, "upper_mark_eV": -0.7}, "Pd 4d": {"electrons_per_atom": 9.5, "centre_eV": -2.62, "lower_mark_eV": -4.3, "upper_mark_eV": -0.9}}, "states_at_the_fermi_level_per_eV_per_atom": 0.44, "mean_states_per_eV_per_atom_in_ranges_from_the_fermi_level": {"−1.5 to 0 eV": 1.28, "−0.3 to 0 eV": 0.57, "0 to 0.3 eV": 0.41, "0 to 1.5 eV": 0.37}, "shares_at_the_fermi_level_percent": {"Pd 4d": 55, "Ni 3d": 16, "Ca 3d": 7, "the rest": 23}, "states_at_the_fermi_level_per_eV_per_atom_of_its_element": {"Ca 3d": 0.12, "Ni 3d": 0.83, "Pd 4d": 0.37}}, "ground_state": {"method": "r²SCAN", "program": "our DFT code", "energy_above_hull_meV_per_atom": 28, "magnetic_order": "antiferromagnetic"}, "notes_on_the_results": {"notes": ["Within 1.5 eV of the Fermi level the density of states, per eV and atom and averaged over about 0.1 eV, is highest (2.14) at the lower end of that range. Within 1.5 eV of the Fermi level it is lowest (0.28) at +1.00 eV."]}, "run_times": {"this_property": ["Our DFT code, r²SCAN single point with density of states, 2 runs (24 atoms, 8×8×8 k-mesh, 14×14×14 k-mesh for the density of states, spin-polarised): 4.0 to 4.4 min each on 16 vCPUs (AMD EPYC).", "Of these, the runs added for the analysis of the shells (methods run: r²SCAN) used 65 vCPU-minutes.", "Of these, the runs added for the analysis of the Fermi level (methods run: r²SCAN) used 70 vCPU-minutes.", "A calculation may also rest on runs that weren't added for it."]}}